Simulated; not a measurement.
{"formula": "W2N3", "space_group": "P6_3/mmc", "property": "band gap", "method": {"name": "HSE06, without phonons or spin–orbit coupling, but for the values that name the coupling", "program": "dft", "known_error": "In our tests HSE06 closed several narrow gaps, of up to 0.3 eV, and an optical one of 0.75 eV. A zero can also be false where the real crystal has a lower symmetry."}, "notes": ["The calculation keeps the crystal's symmetry, so it could miss a gap that needs orbitals or charges to order, or atoms to pair.", "The remaining notes are on the crystal's structure and ground state.", "A real form can lie above another if it is made at high pressure or temperature. DFT can also misrank two forms, as r²SCAN puts rutile above anatase, and hcp Co above bcc."], "values": {"band_gap_eV": 0.0, "band_gap_with_spin_orbit_eV": 0.0}, "structure": {"cell": {"a": 2.889, "c": 15.402}, "sites": [["W", "4f", "1/3", "2/3", 0.6553], ["N", "2c", "1/3", "2/3", 0.25], ["N", "4f", "1/3", "2/3", 0.0833]], "relaxed_in": "r²SCAN+rVV10", "starting_structure": "a calculated one from the Materials Project"}, "ground_state": {"method": "r²SCAN+rVV10", "program": "dft", "energy_above_hull_meV_per_atom": 380, "band_gap_eV": 0.0, "band_gap_with_spin_orbit_eV": 0.0, "magnetic_order": "none"}, "notes_on_the_results": {"notes": ["When HSE06 is made self-consistent with spin–orbit coupling, there is still no gap.", "The remaining notes are on the crystal's structure and ground state.", "The crystal lies 380 meV per atom above another structure of this formula, one from the Materials Project in space group Cm."]}, "run_times": {"this_property": ["HSE06 single point with band energies (10 atoms, 200 k-points, bands at 6 k-points): 56 s on 16 vCPUs (Intel Xeon).", "HSE06 single point (10 atoms, 200 k-points): 24 s on 16 vCPUs (AMD EPYC).", "r²SCAN+SOC single point with band energies (10 atoms, 432 k-points, with a search for the band edges): 2.1 min on 16 vCPUs (Intel Xeon).", "HSE06+SOC single point with band energies (10 atoms, 200 k-points, bands at 3 k-points): 2.7 min on 16 vCPUs (AMD EPYC).", "r²SCAN single point, 2 runs (10 atoms): 9 s (128 k-points) and 16 s (1,156 k-points) on 4 vCPUs (Intel Xeon).", "r²SCAN single point with band energies (10 atoms, 588 k-points, bands at 192 k-points): 10 s on 16 vCPUs (Intel Xeon).", "Together these used 1.7 vCPU-hours."]}}